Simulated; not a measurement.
{"formula": "MgNi4Al8", "space_group": "I4/mmm", "property": "plasma frequency and Fermi velocity", "method": {"name": "r²SCAN", "program": "The DFT code and BoltzTraP2 26.3.1", "known_error": "In our tests on 28 metals, its plasma frequencies missed the measured ones by 13% in the median and were mostly too high, most of all in the magnets Fe and FeSn, at 1.7 and 2.6 times the measured."}, "notes": ["BoltzTraP2 interpolated the bands from 780 irreducible k-points. The sums over the Fermi surface are at 300 K, without spin–orbit coupling. The plasma frequency is Drude's, unscreened. All electrons are taken to have one mean free path λ, which isn't calculated. Correlations that make electrons heavier are left out."], "structure": {"cell": {"a": 8.449, "c": 5.031}, "sites": [["Mg", "2a", 0, 0, 0], ["Ni", "8f", 0.25, 0.25, 0.25], ["Al", "8i", 0.3401, 0, 0], ["Al", "8j", 0.2782, 0.5, 0]], "relaxed_in": "r²SCAN", "starting_structure": "a calculated one from the Alexandria database"}, "values": {"plasma_frequency_eV": 4.57, "rms_fermi_velocity_1e5_m_per_s": 5.67, "resistivity_times_mean_free_path_1e-16_ohm_m2": 14.7, "lowest_plasma_frequency_eV": 4.08, "highest_plasma_frequency_eV": 4.8, "resistivity_times_mean_free_path_along_best_axis_1e-16_ohm_m2": 13.9, "resistivity_times_mean_free_path_along_worst_axis_1e-16_ohm_m2": 16.6}, "ground_state": {"method": "r²SCAN", "program": "dft", "energy_above_hull_meV_per_atom": 42, "magnetic_order": "none"}, "notes_on_the_results": {"notes": ["The plasma frequency is 4.80 eV in the ab plane and 4.08 along c, with a root mean square of 4.57. On their own k-mesh, these sums have 0.34 states per eV and atom at the Fermi level.", "The resistivity times λ is 13.9 × 10⁻¹⁶ Ω m² in the ab plane and 16.6 along c, with a harmonic mean of 14.7."]}, "run_times": {"this_property": ["r²SCAN single point with band energies, 4 runs (13 atoms, 256 k-points): from 10 s (bands at 51 k-points) to 93 s (bands at 780 k-points) on 4 vCPUs, summing to 2.7 min.", "r²SCAN single point with band energies, 3 runs (13 atoms, 256 k-points): from 9 s (bands at 285 k-points) to 47 s (bands at 320 k-points) on 16 vCPUs, summing to 72 s.", "BoltzTraP2, band interpolation and Boltzmann transport, 4 runs (13 atoms, 6 bands): from 5 s (51 irreducible k-points) to 10 s (780 irreducible k-points) on 4 vCPUs (AMD EPYC), summing to 29 s.", "Together these used 32 vCPU-minutes."]}}